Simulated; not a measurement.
{"formula": "Rb2UPu2S6", "space_group": "C2/m", "property": "magnetic ground state among collinear orders", "method": {"name": "r²SCAN+rVV10", "program": "dft", "known_error": "On compounds of Ce, Yb and the actinides in our tests, it told rightly whether a magnet has a net moment or is an antiferromagnet in 29 of 41, and gave moments to 30 of 43 that have no magnetic order."}, "notes": ["The moments are spins alone, and a site's is that within a sphere whose radius is about 0.4 of its atom's shortest bond.", "A label such as S1 counts that element's sites, in the structure's order.", "A partly filled 5f shell has several states in r²SCAN, and a calculation can end in one that is up to 0.1 eV per atom above the lowest, with another gap and another ranking of the magnetic orders.", "The moments on uranium and plutonium are the spins alone, without the orbital moment, which opposes the spin and is usually as large or larger. The real moments on uranium and plutonium, and their order, may be quite different, or they may vanish. With five 5f electrons plutonium's real moment is about 1 μB at most, and with six it is zero, so a larger spin here doesn't mean a larger real moment.", "r²SCAN puts the filled 5f levels of uranium and plutonium too high and the empty ones too low, so the real gap may be much wider than r²SCAN's."], "caution": "Some of these results are doubtful; see the notes after them.", "values": {"magnetic_order": "antiferromagnetic", "net_moment_μB_per_formula_unit": 0.0, "site_moments_μB": {"U": [1.98, -1.98], "Pu": [4.71, -4.71], "S1": [0.07, -0.07], "S2": [0.07, -0.07]}}, "structure": {"cell": {"a": 7.073, "b": 12.369, "c": 8.049, "beta": 107.3}, "sites": [["Rb", "4g", 0, 0.1686, 0], ["U", "2c", 0, 0, 0.5], ["Pu", "4h", 0, 0.3333, 0.5], ["S", "4i", 0.2593, 0, 0.3119], ["S", "8j", 0.2256, 0.1642, 0.6887]], "relaxed_in": "r²SCAN+rVV10", "starting_structure": "a calculated one from the Alexandria database"}, "ground_state": {"method": "r²SCAN+rVV10", "program": "dft", "energy_above_hull_meV_per_atom": 15}, "notes_on_the_results": {"notes": ["By their coarse meshes of k-points, the list's energies can be several meV off.", "Spins are parallel out to 7.12 Å, and opposed in all of the Pu–U pairs at 8.04 Å and in all of the Pu–Pu pairs at 8.04 Å. The spins form alternating (001) layers, 7.7 Å apart.", "This is the lowest state found from 12 collinear starts. The list's distances and energies, per U or Pu atom, are from rougher runs with fewer k-points, on the structure relaxed from parallel spins. With the full k-points, this state lies 11.6 meV per U or Pu atom below the state that is the list's zero. Relaxing the crystal in its magnetic order failed or led to another order, so its structure is not its own minimum. The list leaves out further states, from −3.0 up.", "Its bands and formation energy have no values with spin–orbit coupling, since the further runs for that didn't find the crystal's gap again, even without the coupling.", "The sizes of their spin moments in μB with the coupling, and in brackets without it, are: U 1.83 (1.96), Pu 4.54 (4.71)."]}}